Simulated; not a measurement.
{"formula": "K2TlCaCl6", "space_group": "P2_1/c", "property": "magnetic ground state among collinear orders", "method": {"name": "r²SCAN+rVV10", "program": "dft", "known_error": "On insulators without a U in our tests, it told rightly whether a magnet has a net moment or is an antiferromagnet in 124 of 135, missed measured ordered moments by 0.4 μB on average, and gave an order to 9 of 22 that really have none. Its competing phases and elements may have used any of our builds. Put on one zero, their energies agreed within 0.13 meV per atom in nine of ten, but about one magnetic run in fifty ended in another state."}, "notes": ["The moments are spins alone, and a site's is that within a sphere whose radius is about 0.4 of its atom's shortest bond.", "A label such as Cl1 counts that element's sites, in the structure's order.", "The values with spin–orbit coupling rest on a further run, with no atom moved and the spins started along c. All the others leave it out."], "caution": "Some of these results are doubtful; see the notes after them.", "values": {"magnetic_order": "antiferromagnetic", "kind_of_order_is_decided_in_this_method": true, "net_moment_μB_per_formula_unit": 0.0, "site_moments_μB": {"Tl": [0.28, -0.28], "Cl1": [0.08, -0.08], "Cl2": [0.09, -0.09], "Cl3": [0.08, -0.08]}, "with_spin_orbit": {"sizes_of_spin_moments_μB": {"Tl": 0.28}}, "without_it_on_the_same_k_points": {"sizes_of_spin_moments_μB": {"Tl": 0.28}}, "list_of_orders": [{"order": "the ground state's order (spins opposed in all of the Tl–Tl pairs at 7.12 Å and all at 7.36 Å)", "energy_meV_per_magnetic_atom": -3.9}, {"order": "spins opposed in all of the Tl–Tl pairs at 7.12 Å and none at 7.36 Å", "energy_meV_per_magnetic_atom": -3.7}, {"order": "spins opposed in none of the Tl–Tl pairs at 7.12 Å and half at 7.36 Å", "energy_meV_per_magnetic_atom": -2.3}, {"order": "parallel spins", "energy_meV_per_magnetic_atom": 0}]}, "structure": {"cell": {"a": 7.122, "b": 7.713, "c": 12.535, "beta": 123.95}, "sites": [["K", "4e", 0.2159, 0.0873, 0.7492], ["Tl", "2a", 0, 0, 0], ["Ca", "2d", 0.5, 0, 0.5], ["Cl", "4e", 0.1301, 0.1858, 0.4421], ["Cl", "4e", 0.2628, 0.6972, 0.4397], ["Cl", "4e", 0.3754, 0.0369, 0.2538]], "relaxed_in": "r²SCAN+rVV10", "starting_structure": "a calculated one from the Alexandria database"}, "ground_state": {"method": "r²SCAN+rVV10", "program": "dft", "energy_above_hull_meV_per_atom": 74}, "notes_on_the_results": {"notes": ["By their coarse meshes of k-points, the list's energies can be several meV off.", "Spins are opposed in all of the Tl–Tl pairs at 7.12 Å and in all at 7.36 Å. The spins form alternating (1 0 −2) layers, 5.8 Å apart. With its spins parallel, the net moment is 1.00 μB per formula unit, which counts the spin outside the spheres too.", "This is the lowest state found from seven collinear starts. The list's distances and energies, per Tl, are from rougher runs with fewer k-points, on the structure relaxed from parallel spins. With the full k-points, and relaxed only where that promised a gain, this state lies 3.9 meV per Tl below parallel spins. Relaxing this order promised next to no gain, so its structure is the one to which the parallel start relaxed. The list leaves out further states, from +0.4 up.", "The ground state's band edges weren't searched for again with spin–orbit coupling, so its gap with that may be too wide.", "In r²SCAN+rVV10, a gap as narrow as this crystal's is often half the real one, or less.", "By the formula's charges, its Tl has a partly filled s shell, so in the real crystal those ions may split into two valences, and have no moments. In our tests the lowest forms of BaBiO₃, SrBiO₃ and BiO₂ had two Bi sites and no moments."]}}